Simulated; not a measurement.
{"formula": "La3Zn3SbSi2O14", "space_group": "P321", "property": "Mössbauer parameters", "of": {"nucleus": "121Sb"}, "method": {"name": "r²SCAN", "program": "dft", "known_error": "In our tests its isomer shifts missed 16 measured ones by 0.5 mm/s on average, and its quadrupole couplings missed 83 measured ones of various elements, three of them Sb's, by 10% in the median."}, "notes": ["The parameters are for atoms at rest. Velocities are for the γ ray of 37.13 keV. The coupling is eQVzz, for the ground level's tabulated quadrupole moment Q of −543 mb (Stone, IAEA, INDC(NDS)-0833, 2021).", "The isomer shift is against InSb, from the density at the nucleus by a straight line that is fitted to the measured shifts of 16 sites. In our tests that line put InSb itself at +0.47 mm/s, and not at zero. How well it ranks similar crystals hasn't been tested.", "Spin–orbit coupling is left out, which can move the gradients at and beside Sb. In our tests it moved some heavy elements' by next to nothing, and Bi's in Bi₂Se₃ by over half.", "The remaining notes are on the crystal's structure and ground state.", "The gap in r²SCAN is typically 20 to 30% too narrow, by our tests."], "structure": {"cell": {"a": 8.27, "c": 5.162}, "sites": [["La", "3e", 0.4244, 0, 0], ["Zn", "3f", 0.7575, 0, 0.5], ["Sb", "1a", 0, 0, 0], ["Si", "2d", "1/3", "2/3", 0.5578], ["O", "2d", "1/3", "2/3", 0.243], ["O", "6g", 0.0876, 0.2271, 0.2176], ["O", "6g", 0.1618, 0.682, 0.691]], "relaxed_in": "r²SCAN", "starting_structure": "a calculated one from the Open Quantum Materials Database"}, "values": {"sites": {"Sb": {"isomer_shift_mm_per_s": 8.06, "quadrupole_coupling_mm_per_s": 0.13, "Vzz_1e21_V_per_m2": -0.29, "asymmetry": 0, "Vzz_axis": "along c"}}}, "ground_state": {"method": "r²SCAN", "program": "dft", "energy_above_hull_meV_per_atom": 2, "magnetic_order": "none"}, "notes_on_the_results": {"notes": ["By Löwdin's projections, Sb's valence shell holds 0.99 s and 1.80 p electrons, of which the p orbital along the axis of Vzz holds 0.62 electrons, and the two across it 0.59 each on average. These counts move charge from anions to cations, so they compare only between sites with like neighbours, and to about 0.03 electron. In our tests an imbalance of under 0.2 electron followed the gradient poorly. In a few test crystals an s electron was worth about −19 mm/s of shift, and a p electron +1."]}, "run_times": {"this_property": ["r²SCAN single point with electric field gradients (23 atoms, 175 k-points): 36 s on 4 vCPUs (AMD EPYC).", "r²SCAN single point (23 atoms, 175 k-points): 55 s on 4 vCPUs (AMD EPYC).", "Together these used 6.1 vCPU-minutes."]}}